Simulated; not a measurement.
{"formula": "Ba3TbInS6", "space_group": "R-3c", "property": "refractive index and optical absorption", "method": {"name": "r²SCAN+rVV10 by independent particles, moved to HSE06's gap, without excitons, local fields, phonons or spin–orbit coupling", "program": "our DFT code", "known_error": "We have no test with 4f electrons held in the core, and in our tests on 54 other crystals with direct gaps over 1.2 eV, it missed the refractive index measured below the gap by 3% on average."}, "notes": ["The 4f electrons of Tb are held in the core, so every transition from or to them is missing, and the real crystal can absorb light below these onsets.", "Spin–orbit coupling, which is left out, may lower the onsets.", "The onsets share the error of HSE06's gap. In our tests on six semiconductors with 4f electrons in the core, HSE06's gap was narrower than the measured one, mostly an edge of absorption, by 0.35 eV on average and by up to 0.6.", "Coordinates of k are in the reciprocal axes of the conventional cell.", "The remaining notes are on the crystal's structure and ground state.", "Tb is calculated as trivalent, with its 4f electrons held in the core, so their moment and levels are left out. Its PAW file is pslibrary's, regenerated with an added f projector that was set by agreement with VASP.", "The gap in r²SCAN+rVV10 is usually too narrow, but the 4f levels that are left out, above all Pr's and Tb's, can really lie inside a wide gap, and make the real one narrower still."], "structure": {"cell": {"a": 12.102, "c": 13.792}, "sites": [["Ba", "18e", 0.381, 0, 0.25], ["Tb", "6a", 0, 0, 0.25], ["In", "6b", 0, 0, 0], ["S", "36f", 0.0275, 0.1837, 0.3829]], "relaxed_in": "r²SCAN+rVV10", "starting_structure": "a guess, made by putting other elements into another crystal's structure, and relaxing or resizing it with learned potentials"}, "values": {"refractive_index_at_long_wavelengths": 2.33, "electronic_permittivity": 5.43, "refractive_index_at_589_nm": 2.45, "refractive_index_at_589_nm_by_polarisation": {"across c": 2.41, "along c": 2.52}, "birefringence_at_long_wavelengths": 0.086, "birefringence_at_589_nm": 0.113, "abbe_number": 15, "onset_of_direct_absorption_at_1_per_μm_eV": 3.66, "onset_above_band_gap_eV": 0.2, "onset_of_direct_absorption_at_10_per_μm_eV": 3.79, "direct_absorption_at_589_nm_per_μm": 0, "efficiency_of_an_ideal_solar_cell_0.5_μm_thick_by_direct_absorption_percent": 0.7}, "ground_state": {"method": "r²SCAN+rVV10", "program": "our DFT code", "energy_above_hull_meV_per_atom": 0, "magnetic_order_without_4f_moments": "none"}, "notes_on_the_results": {"notes": ["Every transition is moved up by 0.58 eV, which makes the least direct gap 3.61 eV, as in HSE06. The band gap in HSE06 is 3.46 eV, and without phonons nothing is absorbed between the two.", "The transition across r²SCAN+rVV10's least direct gap, at the zone-boundary point k = (0.5, 0.5, 0), is forbidden or nearly so: its Kane energy 2|p|²/m is under 0.01 eV. The first transition at that point whose mean Kane energy is 1 eV or more lies 0.36 eV higher.", "Some polarisation reaches 1 per μm at 3.62 eV, and at 3.72 eV all of them do, a spread of 0.09 eV. By axis, it is first reached at 3.72 eV across c and 3.62 eV along c.", "Up to 11 eV, the mean ε₂, smoothed by 0.1 eV, has peaks of 4.9 at 4.2 eV and 11 at 6.6 eV."]}, "run_times": {"this_property": ["Our DFT code, HSE06 single point with band energies (22 atoms, 3×3×3 k-mesh, bands at 3 k-points): 6.9 min on 16 vCPUs (Intel Xeon).", "Our DFT code, r²SCAN+rVV10 single point with independent-particle optics (22 atoms, 32 k-points, 235 bands, k·p interpolation between the k-points): 4.8 min on 4 vCPUs (Intel Xeon).", "Our DFT code, r²SCAN+rVV10 single point with independent-particle optics (22 atoms, 32 k-points, 1 k-point for the optics, 86 empty bands): 1.8 min on 4 vCPUs (Intel Xeon).", "Together these used 2.3 vCPU-hours."]}}